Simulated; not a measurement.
{"formula": "V2NiGa", "space_group": "Immm", "property": "Bader charges", "method": {"name": "r²SCAN, with Bader's analysis of the density", "program": "our DFT code", "known_error": "In our tests on over 100 crystals, our DFT code's and VASP's mean charges of an element differed by 0.01 e in the median, and by about 0.3 e at most, in perchlorates, where our DFT code's match a calculation with all the electrons."}, "notes": ["A Bader charge is not an oxidation state: in a salt it's usually smaller, and in an alloy it also counts how the atoms share the space.", "Our own script averages the atoms' charges, and gives any maximum of the density on a bond between two like atoms of a non-metal or metalloid to those atoms.", "Electrons between the atoms, as in an electride, count as an atom's unless the density has a maximum there.", "The remaining notes are on the crystal's structure and ground state.", "r²SCAN can give a metal moments that are too large, or that the real one lacks, and can choose the wrong order."], "values": {"mean_charges_e": {"V": 0.64, "Ni": -0.86, "Ga": -0.41}, "mean_basin_volumes_Å3": {"V": 11.2, "Ni": 14.3, "Ga": 14.6}}, "structure": {"cell": {"a": 3.273, "b": 3.802, "c": 8.237}, "sites": [["V", "4i", 0, 0, 0.2457], ["Ni", "2b", 0, 0.5, 0.5], ["Ga", "2d", 0.5, 0, 0.5]], "relaxed_in": "r²SCAN", "starting_structure": "a calculated one from the Alexandria database"}, "ground_state": {"method": "r²SCAN", "program": "our DFT code", "energy_above_hull_meV_per_atom": 1, "magnetic_order": "antiferromagnetic"}, "run_times": {"this_property": ["Our DFT code, r²SCAN single point with Bader charges (8 atoms, 880 k-points, spin-polarised): 34 s on 16 vCPUs (AMD EPYC)."]}}